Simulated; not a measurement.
{"formula": "TaC", "space_group": "Fm-3m", "property": "the elastic constants, and the bulk, shear and Young's moduli", "method": {"name": "small strains, starting from the crystal as relaxed in vdW-DF-cx", "program": "VASP 6.6.1", "run_in": "vdW-DF-cx", "as_run": ["VASP strained the relaxed crystal, in vdW-DF-cx."], "in_general": "The cell is strained slightly along each independent direction, its atoms are relaxed, and the elastic constants are read from the stresses, in the ground state's own method and magnetic order. The moduli are Hill's means for a dense polycrystal at 0 K. They say how a perfect crystal gives at first, and nothing of when it yields or breaks. Our DFT code, VASP or ABINIT gives the forces and stresses, and our own scripts fit the constants to them. Outside our DFT code they also relax the atoms, and they correct VASP's stress for its cutoff."}, "notes": ["VASP strained the relaxed crystal, in vdW-DF-cx."], "structure": {"cell": {"a": 4.45}, "sites": [["Ta", "4a", 0, 0, 0], ["C", "4b", 0.5, 0.5, 0.5]], "relaxed_in": "vdW-DF-cx", "starting_structure": "a measured one from the Crystallography Open Database"}, "values": {"bulk_modulus_in_GPa": 342, "shear_modulus_in_GPa": 228, "Young's_modulus_in_GPa": 560}, "notes_on_the_results": {"notes": ["Elastic constants in GPa (atoms relaxed under strains of about 2%): C₁₁ = 776, C₁₂ = 125, C₄₄ = 179.", "A polycrystal, by Hill's mean: bulk modulus 342 GPa, shear modulus 228 GPa, Young's modulus 560 GPa, Poisson's ratio 0.23."]}, "run_times": {"this_calculation": ["The learned potential PET-OMat, finite-difference Hessian to precondition DFT's relaxation, 2 runs (2 atoms): 1 s each on 4 vCPUs (AMD EPYC).", "VASP, vdW-DF-cx relaxation in a fixed cell for the elastic constants, 2 runs (2 atoms, 26×26×26 k-mesh, 1 step): 1.7 min each on 16 vCPUs.", "Together these used 55 vCPU-minutes."]}}